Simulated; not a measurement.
{"formula": "SrAg2Ga2", "space_group": "P4/nmm", "property": "electric field gradients and quadrupole couplings", "method": {"name": "r²SCAN", "program": "dft", "known_error": "In our tests on 74 crystals, 83 quadrupole couplings of various elements lay typically 10% from the measured ones, and within 25% four times in five, though small ones can be far off."}, "notes": ["The gradients are for atoms at rest. Vzz is the tensor's principal value of largest size. A coupling is the size of eQVzz/h, for the isotope's tabulated quadrupole moment Q (Stone, IAEA, INDC(NDS)-0833, 2021). A site's number counts its element's sites in the structure's order."], "caution": "Some of these results are doubtful; see the notes after them.", "values": {"sites": {"Sr": {"Vzz_1e21_V_per_m2": 1.22, "asymmetry": 0.0, "isotope": "87Sr", "quadrupole_coupling_size_MHz": 8.99, "highest_NQR_line_MHz": 1.5}, "Ag1": {"Vzz_1e21_V_per_m2": 2.83, "asymmetry": 0.0}, "Ag2": {"Vzz_1e21_V_per_m2": -0.34, "asymmetry": 0.0}, "Ga1": {"Vzz_1e21_V_per_m2": -4.64, "asymmetry": 0.0, "Vzz_axis": "along c", "isotope": "69Ga", "quadrupole_coupling_size_MHz": 19.2, "highest_NQR_line_MHz": 9.59}, "Ga2": {"Vzz_1e21_V_per_m2": 0.41, "asymmetry": 0.0, "Vzz_axis": "along c (towards a neighbouring Ag)", "isotope": "69Ga", "quadrupole_coupling_size_MHz": 1.71, "highest_NQR_line_MHz": 0.854}}}, "structure": {"origin_choice": 2, "cell": {"a": 4.49, "c": 10.832}, "sites": [["Sr", "2c", 0.25, 0.25, 0.251], ["Ag", "2a", 0.75, 0.25, 0], ["Ag", "2c", 0.25, 0.25, 0.6322], ["Ga", "2b", 0.75, 0.25, 0.5], ["Ga", "2c", 0.25, 0.25, 0.8738]], "relaxed_in": "r²SCAN", "starting_structure": "a calculated one from the Alexandria database"}, "ground_state": {"method": "r²SCAN", "program": "dft", "energy_above_hull_meV_per_atom": 52, "magnetic_order": "none"}, "notes_on_the_results": {"notes": ["At Ga2, a coarser mesh of k-points changes the gradient by 11%.", "By Löwdin's projections, Ga1's p orbital along the axis of Vzz holds 0.89 electrons, and the two across it 0.70 each on average; Ga2's p orbital along the axis of Vzz holds 0.82 electrons, and the two across it 0.86 each on average. These counts move charge from anions to cations, so they compare only between sites with like neighbours, and to about 0.03 electron. In our tests an imbalance of under 0.2 electron followed the gradient poorly.", "At Sr, Ag1 and Ag2, a coarser mesh of k-points may change the gradient by up to a quarter, or by 0.04 × 10²¹ V/m² where it is small.", "The remaining notes are on the crystal's structure and ground state.", "Another structure of this formula, one from OQMD in space group I4/mmm, lies 29 meV per atom below the crystal."]}, "run_times": {"this_property": ["r²SCAN single point with electric field gradients (10 atoms, 1,800 k-points): 20 s on 16 vCPUs (Intel Xeon).", "r²SCAN single point with electric field gradients (10 atoms, 784 k-points): 64 s on 4 vCPUs (Intel Xeon).", "r²SCAN single point (10 atoms, 384 k-points): 52 s on 4 vCPUs (Intel Xeon).", "Together these used 13 vCPU-minutes."]}}